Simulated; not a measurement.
{"formula": "Ba2H2Po", "space_group": "I4/mmm", "property": "relaxed structure and formation energy", "method": {"name": "r²SCAN+rVV10", "program": "our DFT code", "known_error": "On compounds with a large volume per atom in our tests, it missed measured formation enthalpies by 0.06 eV per atom and volumes by 1.7% on average."}, "notes": ["A learned potential took the relaxation's first steps, and DFT finished it. No distortion of lower symmetry was looked for, except any that an order of spins or orbitals brings, so the crystal may be unstable against one.", "The values with spin–orbit coupling rest on a further run, with no atom moved. All the others leave it out. In our tests on six compounds, our DFT code and VASP differed by 0.01 eV per atom on average in the coupling's effect on the formation energy.", "The hull is built from a list of measured and predicted phases of these elements, in the same method. Most of those were relaxed by a learned potential and then loosely by DFT, which in a few left the potential's cell as it was.", "Without spin–orbit coupling, which lowers free atoms of Tl, Pb, Bi and Po, the cohesive energy is too high.", "The density takes Po's mass number as 209.", "The formation energy leaves out zero-point energy, which matters with so much hydrogen.", "Our list of phases has no other structure of this formula, so none was compared.", "Nearly all the compounds of Po from which the hull is built are copies of like elements' compounds, so a missing competing phase is likelier than usual.", "Polonium has no stable isotope, so this crystal is radioactive.", "Without spin–orbit coupling, the gap in r²SCAN+rVV10 of a compound of Pb, Bi or Po can be far wider than the real one, as it is in PbTe and Bi₂Te₃.", "With spin–orbit coupling a gap in r²SCAN+rVV10 is usually too narrow, so it needn't be nearer the real one than the gap without."], "values": {"formation_energy_eV_per_atom": -1.159, "energy_above_hull_meV_per_atom": 0, "cohesive_energy_eV_per_atom": 3.47, "band_gap_eV": 1.71, "gap_is_direct": false, "least_direct_gap_eV": 1.77, "density_g_per_cm3": 5.89, "volume_Å3_per_atom": 27.36, "magnetic_order": "none", "formation_energy_with_spin_orbit_eV_per_atom": -1.118, "band_gap_with_spin_orbit_eV": 1.13, "least_direct_gap_with_spin_orbit_eV": 1.15, "dimensions_of_bonding": 3, "is_polar": false, "nearest_neighbours_Å": {"Ba–H": 2.66, "Ba–Po": 3.73}, "neighbours": {"Ba": "4 H at 2.66 Å and 4 Po at 3.73 Å", "H": "4 Ba at 2.66 Å", "Po": "8 Ba at 3.73 Å"}, "shortest_distances_of_other_pairs_Å": {"Ba–Ba": 3.98}, "lowest_mixture_of_other_formulas": [{"formula": "BaH2", "space_group": "Pnma", "share_of_atoms": 0.6, "formation_energy_eV_per_atom": -0.661, "structure_is_from": "the Materials Project"}, {"formula": "BaPo", "space_group": "Fm-3m", "share_of_atoms": 0.4, "formation_energy_eV_per_atom": -1.865, "structure_is_by_analogy": true}], "energy_above_that_mixture_meV_per_atom": -16}, "structure": {"cell": {"a": 4.463, "c": 13.735}, "sites": [["Ba", "4e", 0, 0, 0.3552], ["H", "4d", 0, 0.5, 0.25], ["Po", "2a", 0, 0, 0]], "relaxed_in": "r²SCAN+rVV10", "before_relaxation": {"source": "a guess, made by putting other elements into another crystal's structure, with its cell estimated from like compounds, by learned potentials and a fit to DFT's volumes", "space_group": "I4/mmm", "cell": {"a": 4.431, "c": 14.082}, "sites": [["Ba", "4e", 0, 0, 0.3554], ["H", "4d", 0, 0.5, 0.25], ["Po", "2a", 0, 0, 0]]}}, "notes_on_the_results": {"notes": ["Through its 4 H, Ba shares edges with 4 Ba, and corners with 4 Ba (Ba–H–Ba 114°). That count leaves out Po.", "The formation energy is relative to bcc Ba, H₂ molecules and simple cubic Po.", "The relaxed crystal is itself among the listed phases, one built by analogy with a form of Ba₂H₂Te.", "No moments survive from a start with parallel spins.", "The band gap is indirect, from a point near k = (0.33, 0, 1) to the zone-boundary point k = (0, 0, 1). The least direct gap lies at the zone-boundary point k = (0, 0, 1). Here k is in the reciprocal axes of the conventional cell."]}, "run_times": {"relaxation_and_ground_state": ["The learned potential PET-MAD, first guess at the structure, which DFT may not use (5 atoms): 9 s on 4 vCPUs (AMD EPYC).", "Our DFT code, r²SCAN+rVV10 single point, 3 runs (5 atoms): from 9 s (75 k-points) to 24 s (75 k-points, spin-polarised) on 4 vCPUs (Intel Xeon), summing to 52 s.", "Our DFT code, r²SCAN+rVV10 relaxation (5 atoms, 75 k-points, 8 steps): 67 s on 4 vCPUs (Intel Xeon).", "Our DFT code, r²SCAN+rVV10 single point with band energies, 3 runs (5 atoms, 75 k-points): from 11 s (bands at 55 k-points) to 13 s (bands at 24 k-points) on 4 vCPUs (Intel Xeon), summing to 35 s.", "Our DFT code, r²SCAN+rVV10+SOC single point with band energies (5 atoms, 75 k-points, bands at 10 k-points): 48 s on 4 vCPUs (Intel Xeon).", "Our DFT code, r²SCAN+rVV10+SOC single point with band energies (5 atoms, 75 k-points, with a search for the band edges over many further k-points): 30 s on 16 vCPUs (Intel Xeon).", "Together these used 22 vCPU-minutes."]}}